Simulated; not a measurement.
{"formula": "C30H30Gd2N2O16", "space_group": "P-1", "property": "Bader charges", "method": {"name": "r²SCAN+rVV10, with Bader's analysis of the density", "program": "our DFT code", "known_error": "In our tests on over 100 crystals, our DFT code's and VASP's mean charges of an element differed by 0.01 e in the median, and by about 0.3 e at most, in perchlorates, where our DFT code's match a calculation with all the electrons."}, "notes": ["Sites are numbered by element in the order of the structure's list, and are given only where an element's atoms differ by 0.05 e or more.", "A Bader charge is not an oxidation state: in a salt it's usually smaller, and in an alloy it also counts how the atoms share the space.", "Our own script averages the atoms' charges, and gives any maximum of the density on a bond between two like atoms of a non-metal or metalloid to those atoms.", "The remaining notes are on the crystal's structure and ground state.", "The gap in r²SCAN+rVV10 is typically 20 to 30% too narrow, by our tests.", "r²SCAN+rVV10 can choose the wrong magnetic order, or give one to a crystal that really has none."], "caution": "The crystal's structure or ground state is in some doubt; see the notes after the results.", "values": {"mean_charges_e": {"N": -1.31, "H": 0.15, "Gd": 2.28, "C": 0.46, "O": -1.27}, "charges_of_unlike_sites_e": {"H1": 0.04, "H2": 0.08, "H3": 0.04, "H4": 0.11, "H5": 0.65, "H6": 0.05, "H7": 0.08, "H8": 0.64, "H9": 0.06, "H10": 0.1, "H11": 0.09, "H12": 0.07, "H13": 0.11, "H14": 0.11, "H15": 0.08, "C1": 0.32, "C2": -0.03, "C3": -0.04, "C4": -0.04, "C5": -0.03, "C6": -0.04, "C7": -0.02, "C8": 1.69, "C9": 0.33, "C10": 1.5, "C11": 1.68, "C12": 1.7, "C13": -0.04, "C14": -0.04, "C15": -0.03, "O1": -1.27, "O2": -1.29, "O3": -1.27, "O4": -1.25, "O5": -1.27, "O6": -1.26, "O7": -1.26, "O8": -1.3}, "mean_basin_volumes_Å3": {"N": 11.3, "H": 5.7, "Gd": 13.9, "C": 9.3, "O": 16.2}}, "structure": {"cell": {"a": 8.661, "b": 10.228, "c": 10.666, "alpha": 62.43, "beta": 70.75, "gamma": 82.2}, "sites": [["N", "2i", 0.1371, 0.2311, 0.2807], ["H", "2i", 0.1028, 0.8494, 0.6139], ["H", "2i", 0.0447, 0.3192, 0.8995], ["H", "2i", 0.0072, 0.129, 0.5092], ["H", "2i", 0.0607, 0.6947, 0.5939], ["H", "2i", 0.0757, 0.4054, 0.6161], ["H", "2i", 0.0738, 0.1427, 0.1619], ["H", "2i", 0.1341, 0.1522, 0.7313], ["H", "2i", 0.2273, 0.4108, 0.6675], ["H", "2i", 0.2855, 0.1812, 0.1096], ["H", "2i", 0.2385, 0.6354, 0.9681], ["H", "2i", 0.2885, 0.9563, 0.8874], ["H", "2i", 0.1938, 0.0256, 0.2773], ["H", "2i", 0.3524, 0.3507, 0.156], ["H", "2i", 0.4665, 0.742, 0.6974], ["H", "2i", 0.5221, 0.9457, 0.7446], ["Gd", "2i", 0.3688, 0.5648, 0.3433], ["C", "2i", -0.014, 0.2021, 0.4028], ["C", "2i", 0.0229, 0.3991, 0.9429], ["C", "2i", 0.0761, 0.0852, 0.8488], ["C", "2i", 0.0868, 0.8904, 0.0861], ["C", "2i", 0.1336, 0.5776, 0.9815], ["C", "2i", 0.1563, 0.4758, 0.9244], ["C", "2i", 0.1621, 0.9764, 0.935], ["C", "2i", 0.1797, 0.7693, 0.1751], ["C", "2i", 0.1744, 0.1398, 0.2034], ["C", "2i", 0.2425, 0.3316, 0.2512], ["C", "2i", 0.3237, 0.4461, 0.8466], ["C", "2i", 0.4395, 0.7669, 0.4411], ["C", "2i", 0.483, 0.8548, 0.6112], ["C", "2i", 0.4718, 0.8863, 0.4726], ["C", "2i", 0.5121, 0.9681, 0.6379], ["O", "2i", 0.1097, 0.6889, 0.3124], ["O", "2i", 0.1799, 0.4566, 0.5848], ["O", "2i", 0.2191, 0.4009, 0.3258], ["O", "2i", 0.3255, 0.7477, 0.1131], ["O", "2i", 0.3419, 0.3624, 0.7839], ["O", "2i", 0.3755, 0.8008, 0.3405], ["O", "2i", 0.4455, 0.5047, 0.8422], ["O", "2i", 0.4752, 0.6337, 0.5156]], "relaxed_in": "r²SCAN+rVV10", "starting_structure": "a measured one from the Crystallography Open Database"}, "ground_state": {"method": "r²SCAN+rVV10", "program": "our DFT code", "energy_above_hull_meV_per_atom": 147, "magnetic_order": "ferromagnetic", "kind_of_order_is_decided_in_this_method": false}, "notes_on_the_results": {"notes": ["The basins leave out 4% of the cell, where the density is under 0.001 electrons per bohr³.", "The remaining notes are on the crystal's structure and ground state.", "Its volume ends 6% smaller than in the measured structure from which it began.", "The magnetic order is undecided, since the lowest states are too close to rank with confidence."]}, "run_times": {"this_property": ["Our DFT code, r²SCAN+rVV10 single point with Bader charges (80 atoms, 60 k-points, spin-polarised): 4.7 min on 16 vCPUs (AMD EPYC)."]}}